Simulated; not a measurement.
{"formula": "Na2Ag2PuSe4", "space_group": "C2/m", "property": "effective masses", "method": {"name": "r²SCAN without spin–orbit coupling or phonons, as the bare bands' conductivity masses, averaged over each edge's carriers at 300 K", "program": "The DFT code and BoltzTraP2 26.3.1", "known_error": "We have no test on magnets or on bands as narrow as its electrons', whose masses depend strongly on the functional, and whose real carriers often hop as small polarons."}, "notes": ["A carrier's mass is the harmonic mean over directions.", "The distance to the next band is the least at one k-point, among the states within 0.1 eV of the edge.", "The moments are held in their order, which a real crystal may have lost at 300 K. Another order, even of nearly the same energy, can halve or double a heavy mass.", "Values are capped at 50 mₑ. A heavier mass is only rough, and the interpolation's noise can make it far too light.", "In reality an actinide's 5f bands are much changed by spin–orbit coupling and by correlation, which are left out, so the figures for any edge that is made of them are only a rough guide.", "The remaining notes are on the crystal's structure and ground state.", "A partly filled 5f shell has several states in r²SCAN, and a calculation can end in one that is up to 0.1 eV per atom above the lowest, with another gap and another ranking of the magnetic orders.", "r²SCAN puts the filled 5f levels of plutonium too high and the empty ones too low, so the real gap may be much wider than r²SCAN's.", "r²SCAN can choose the wrong magnetic order, or give one to a crystal that really has none."], "caution": "Some of these results are doubtful; see the notes after them.", "structure": {"cell": {"a": 15.019, "b": 4.18, "c": 7.689, "beta": 115.11}, "sites": [["Na", "4i", 0.1409, 0, 0.5557], ["Ag", "4i", 0.32, 0, 0.016], ["Pu", "2a", 0, 0, 0], ["Se", "4i", 0.209, 0, 0.2262], ["Se", "4i", 0.4946, 0, 0.74]], "relaxed_in": "r²SCAN", "starting_structure": "a calculated one from the Alexandria database"}, "values": {"electron_mass_mₑ": 9.9, "electron_masses_by_direction_mₑ": {"along b": 3.3, "across that direction": "over 50"}, "electron_density_of_states_mass_mₑ": 10, "effective_density_of_conduction_states_at_300_K_per_cm3": 8.4e+20, "distance_to_the_next_conduction_band_of_its_spin_eV": 0.08, "hole_mass_mₑ": 1.2, "hole_masses_by_direction_mₑ": {"along b": 0.46, "at 2° from c": 5.7, "at 2° from the normal to the bc plane": 18}, "hole_density_of_states_mass_mₑ": 2.6, "effective_density_of_valence_states_at_300_K_per_cm3": 1e+20, "distance_to_the_next_valence_band_of_its_spin_eV": 0.01}, "ground_state": {"method": "r²SCAN", "program": "dft", "energy_above_hull_meV_per_atom": 13, "magnetic_order": "antiferromagnetic"}, "notes_on_the_results": {"notes": ["Electrons: 3.33 mₑ along b and over 480 across that direction, with a harmonic mean of 9.89. Their density-of-states mass, with all bands and valleys, is 10.4 mₑ. At the edge's own wavevector, the next band of its spin lies 0.30 eV higher. Among the states within 0.1 eV of the edge, that vertical distance falls to about 0.08 eV.", "The gap of these bands, 0.19 eV, is well under HSE06's, 0.86, so their edges may be other states than the real ones, or have other shapes.", "The magnetic cell is twice as large as the crystal's primitive cell. That folds the bands, so the next band can be the same one, brought from another wavevector.", "The remaining notes are on the crystal's structure and ground state.", "The ground state's moments on plutonium are the spins alone, without the orbital moments that spin–orbit coupling brings. The real moments on plutonium, and their order, may be quite different, or they may vanish.", "The ground state's band edges weren't searched for again with spin–orbit coupling, so its gap with that may be too wide."]}, "run_times": {"this_property": ["r²SCAN single point with band energies, 6 runs (18 atoms, 120 k-points, spin-polarised): from 29 s (bands at 1 k-point) to 9.6 min (bands at 320 k-points) on 16 vCPUs, summing to 23 min.", "BoltzTraP2, band interpolation and Boltzmann transport (18 atoms, 14 bands, 543 irreducible k-points): 6 s on 4 vCPUs (AMD EPYC).", "Together these used 6.2 vCPU-hours."]}}